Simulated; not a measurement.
{"formula": "Ca2Ni3AlAs4", "space_group": "P-4m2", "property": "relaxed structure and formation energy", "method": {"name": "r²SCAN", "program": "dft", "known_error": "On compounds other than oxides and halides in our tests, it missed measured formation enthalpies by 0.06 eV per atom and volumes by 1.6% on average. Its competing phases and elements may have used any of our builds. Put on one zero, their energies agreed within 0.13 meV per atom in nine of ten, but about one magnetic run in fifty ended in another state."}, "notes": ["A learned potential took the relaxation's first steps, and DFT finished it. No distortion of lower symmetry was looked for, except any that an order of spins or orbitals brings, so the crystal may be unstable against one.", "The hull is built from a list of measured and predicted phases of these elements, in the same method. Most of those were relaxed by a learned potential and then loosely by DFT, which in a few left the potential's cell as it was.", "In our tests the cohesive energies of 22 transition metals missed by 0.4 eV per atom on average, and a compound carries its elements' errors in proportion.", "The states at the Fermi level are averaged over about 0.1 eV.", "A label such as Ni1 counts that element's sites, in the structure's order.", "Our list of phases has no other structure of this formula, so none was compared."], "values": {"formation_energy_eV_per_atom": -0.693, "energy_above_hull_meV_per_atom": 101, "cohesive_energy_eV_per_atom": 4.01, "band_gap_eV": 0.0, "states_at_fermi_level_per_eV_per_atom": 0.46, "unenhanced_sommerfeld_coefficient_mJ_per_K2_per_mol_of_atoms": 1.08, "density_g_per_cm3": 5.74, "volume_Å3_per_atom": 16.87, "magnetic_order": "none", "dimensions_of_bonding": 3, "is_polar": false, "nearest_neighbours_Å": {"Ni–As": 2.37, "Al–As": 2.52, "Ca–Ni": 3.12}, "neighbours": {"Ca": "6 Ni (4 at 3.12 and 2 at 3.36 Å), 8 As (4 at 3.12 and 4 at 3.14 Å) and 2 Al at 3.36 Å", "Ni1": "4 As at 2.52 Å, 4 Al at 2.89 Å and 4 Ca at 3.36 Å [NiAs₄ tetrahedron]", "Ni2": "5 As at 2.37 Å and 4 Ca at 3.12 Å [distorted NiAs₅ square pyramid]", "Al": "4 As at 2.52 Å, 4 Ni at 2.89 Å and 4 Ca at 3.36 Å [AlAs₄ tetrahedron]", "As1 and As2": "4 Ni at 2.37 Å and 4 Ca at 3.14 Å", "As3": "3 Ni (1 at 2.37 and 2 at 2.52 Å), 2 Al at 2.52 Å and 4 Ca at 3.12 Å"}, "shortest_distances_of_other_pairs_Å": {"Ni–Ni": 3.76}, "lowest_mixture_of_other_formulas": [{"formula": "CaNi2As2", "space_group": "I4/mmm", "share_of_atoms": 0.429, "formation_energy_eV_per_atom": -0.726, "structure_is_from": "the Materials Project"}, {"formula": "Ca3Al2As4", "space_group": "Pnnm", "share_of_atoms": 0.343, "formation_energy_eV_per_atom": -1.152, "structure_is_by_analogy": true}, {"formula": "Ni11As8", "space_group": "P4_12_12", "share_of_atoms": 0.181, "formation_energy_eV_per_atom": -0.309, "structure_is_from": "the Materials Project"}, {"formula": "NiAl", "space_group": "Pm-3m", "share_of_atoms": 0.048, "formation_energy_eV_per_atom": -0.676, "structure_is_from": "the Materials Project"}], "energy_above_that_mixture_meV_per_atom": 101}, "structure": {"cell": {"a": 4.085, "c": 10.108}, "sites": [["Ca", "2g", 0, 0.5, 0.2645], ["Ni", "1a", 0, 0, 0], ["Ni", "2g", 0, 0.5, 0.6192], ["Al", "1b", 0.5, 0.5, 0], ["As", "1c", 0.5, 0.5, 0.5], ["As", "1d", 0, 0, 0.5], ["As", "2g", 0, 0.5, 0.8532]], "relaxed_in": "r²SCAN", "before_relaxation": {"source": "a calculated one from the Alexandria database", "space_group": "P-4m2", "cell": {"a": 4.1, "c": 10.297}, "sites": [["Ca", "2g", 0, 0.5, 0.2616], ["Ni", "1a", 0, 0, 0], ["Ni", "2g", 0, 0.5, 0.6232], ["Al", "1b", 0.5, 0.5, 0], ["As", "1c", 0.5, 0.5, 0.5], ["As", "1d", 0, 0, 0.5], ["As", "2g", 0, 0.5, 0.8532]]}}, "notes_on_the_results": {"notes": ["Through its 8 As, Ca shares faces with 4 Ca and 5 Ni, edges with 4 Ca, 2 Ni and 2 Al, and corners with 4 Ca, 8 Ni and 4 Al. Through its 4 As, Ni1 shares edges with 4 Ca and 4 Al, and corners with 8 Ca and 8 Ni (Ni–As–Ni 108 to 126°). Through its 5 As, Ni2 shares faces with 5 Ca, edges with 4 Ni, and corners with 4 Ca, 6 Ni (Ni–As–Ni 119 to 126°) and 2 Al. Through its 4 As, Al shares edges with 4 Ca and 4 Ni, and corners with 8 Ca, 4 Ni and 4 Al (Al–As–Al 108°).", "The formation energy is relative to fcc Ca, ferromagnetic fcc Ni, fcc Al and black As (not its usual form).", "No lower state came from starting with parallel or opposed spins."]}, "run_times": {"relaxation_and_ground_state": ["The learned potential PET-OMat, first guess at the structure, which DFT may not use (10 atoms): 14 s on 4 vCPUs (AMD EPYC).", "r²SCAN single point, 11 runs: from 12 s (10 atoms, 196 k-points, light settings) to 53 s (20 atoms, 98 k-points, spin-polarised, light settings) on 4 vCPUs (Intel Xeon), summing to 5.7 min.", "r²SCAN single point (20 atoms, 108 k-points, spin-polarised, light settings): 25 s on 16 vCPUs (AMD EPYC).", "r²SCAN relaxation, 2 runs (10 atoms, 5 steps): 10 s (256 k-points) and 12 s (576 k-points) on 16 vCPUs (AMD EPYC).", "r²SCAN single point with band energies (10 atoms, 256 k-points, bands at 148 k-points): 9 s on 16 vCPUs (AMD EPYC).", "Together these used 39 vCPU-minutes."]}}